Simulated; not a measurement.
{"formula": "Ru2ZnGe", "space_group": "P4/mmm", "property": "band gap", "method": {"name": "HSE06, without phonons or spin–orbit coupling", "program": "dft", "known_error": "In our tests HSE06 closed several narrow gaps, of up to 0.3 eV, and an optical one of 0.75 eV. A zero can also be false where the real crystal has a lower symmetry."}, "caution": "The crystal's structure or ground state is in some doubt; see the notes after the results.", "structure": {"cell": {"a": 4.235, "c": 2.984}, "sites": [["Ru", "2e", 0, 0.5, 0.5], ["Zn", "1a", 0, 0, 0], ["Ge", "1c", 0.5, 0.5, 0]], "relaxed_in": "r²SCAN", "starting_structure": "a calculated one from the Alexandria database"}, "values": {"band_gap_eV": 0.0}, "ground_state": {"method": "r²SCAN", "program": "dft", "energy_above_hull_meV_per_atom": 75, "band_gap_eV": 0.0, "magnetic_order": "ferromagnetic"}, "notes_on_the_results": {"notes": ["Neither spin has a gap at the Fermi level in HSE06.", "The remaining notes are on the crystal's structure and ground state.", "Another structure of this formula, one built by analogy with a form of Ru₂BeGe, in space group Fm-3m, lies 30 meV per atom below the crystal.", "DFT often gives a metal weak moments that the real one lacks, so this one's may not be real.", "The ground state leaves out spin–orbit coupling, which is strong on Ru, and can change or remove the moments, and with them the order and any gap."]}, "run_times": {"this_property": ["HSE06 single point with band energies (4 atoms, 441 k-points, bands at 11 k-points, spin-polarised): 34 s on 16 vCPUs (Intel Xeon).", "HSE06 single point (4 atoms, 441 k-points, spin-polarised): 14 s on 16 vCPUs (Intel Xeon).", "Together these used 13 vCPU-minutes."]}}